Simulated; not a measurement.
{"formula": "MoSi2", "space_group": "I4/mmm", "property": "plasma frequency and Fermi velocity", "method": {"name": "r²SCAN", "program": "The DFT code and BoltzTraP2 26.3.1", "known_error": "In our tests on 28 metals, its plasma frequencies missed the measured ones by 13% in the median and were mostly too high, most of all in the magnets Fe and FeSn, at 1.7 and 2.6 times the measured."}, "notes": ["BoltzTraP2 interpolated the bands from 399 irreducible k-points. The sums over the Fermi surface are at 300 K, without spin–orbit coupling. The plasma frequency is Drude's, unscreened. All electrons are taken to have one mean free path λ, which isn't calculated. Correlations that make electrons heavier are left out."], "structure": {"cell": {"a": 3.202, "c": 7.819}, "sites": [["Mo", "2a", 0, 0, 0], ["Si", "4e", 0, 0, 0.3353]], "relaxed_in": "r²SCAN", "starting_structure": "a measured one from the Crystallography Open Database"}, "values": {"plasma_frequency_eV": 2.32, "rms_fermi_velocity_1e5_m_per_s": 6.36, "resistivity_times_mean_free_path_1e-16_ohm_m2": 58.8, "lowest_plasma_frequency_eV": 2.15, "highest_plasma_frequency_eV": 2.64, "resistivity_times_mean_free_path_along_best_axis_1e-16_ohm_m2": 50.1, "resistivity_times_mean_free_path_along_worst_axis_1e-16_ohm_m2": 64.4}, "ground_state": {"method": "r²SCAN", "program": "dft", "energy_above_hull_meV_per_atom": 0, "magnetic_order": "none"}, "notes_on_the_results": {"notes": ["The plasma frequency is 2.15 eV in the ab plane and 2.64 along c, with a root mean square of 2.32.", "The resistivity times λ is 64.4 × 10⁻¹⁶ Ω m² in the ab plane and 50.1 along c, with a harmonic mean of 58.8."]}, "run_times": {"this_property": ["r²SCAN single point with band energies, 3 runs (3 atoms, 1,125 k-points): from 3 s (bands at 161 k-points) to 3 s (bands at 320 k-points) on 4 vCPUs (AMD EPYC), summing to 9 s.", "BoltzTraP2, band interpolation and Boltzmann transport, 2 runs (3 atoms, 3 bands): 7 s (399 irreducible k-points) and 9 s (161 irreducible k-points) on 4 vCPUs (Intel Xeon).", "Together these used 1.7 vCPU-minutes."]}}